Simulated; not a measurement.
{"subject": "Diffusion of Ru in place of Si, with one Si vacancy, along the Σ5 (310)[001] symmetric tilt boundary of CoSi2 (fluorite)", "series": ["Vacancies, alone or with a guest, diffusing along the Σ5 (310)[001] symmetric tilt boundary of CoSi2 (fluorite), in which the moving element changes", "Diffusion of Ru in place of Si, with one Si vacancy, along grain boundaries of CoSi2 (fluorite), in which the boundary changes"], "method": "Plane-wave PAW r²SCAN, at a cutoff of 510 eV, with no spin–orbit coupling, zero-point energy, tunnelling or entropy. The periodic cell has 174 sites and one defect, 8.4 Å from its images. Its size is fixed, as are the atoms at its second boundary, 12.4 Å away. The perfect crystal's cell has 96 sites, and meshes that are about as dense. A learned potential proposed the defect's forms and the hops between them, some of several atoms at once, within about 4.5 Å of the boundary. An optimiser of ours then relaxed on r²SCAN's forces the forms that might be lowest, and the forms and saddles of the lowest routes, aiming at 0.03 eV/Å, on 4 k-points and with a Gaussian smearing of 0.25 eV. Those runs had no spin. It passed by those of the host's hops that the potential, corrected by the case's DFT results, put about 0.3 eV or more under their route's top. For some lesser hop it found only a path that stays under the route's top, and no saddle. Hops in which atoms pass from site to site in a ring round the cell, or that take an antisite about half its width from the rest of the defect, were left out. Each relaxed hop was traced from end to end, in steps that move no atom by more than about 1 Å, so a short one may have no points but its ends and its top. No frequencies were calculated. Each energy is a single point on 26 k-points, with a search for lower electronic states, extrapolated from a smearing of 0.15 eV. There the program solves a few k-points and interpolates to the rest, and the search's trials take a coarser mesh. The other methods are such single points on r²SCAN's deciding structures, on 26 k-points, scaled to their own volume of CoSi2: PBEsol (390 eV, lengths × 0.9993) and RPBE (390 eV, lengths × 1.0144). Lengths, charges and moments are r²SCAN's. A route is a chain of hops that carries Ru on without end, at least partly along the named direction, and its migration barrier is its highest point over that defect's lowest form. A guest and its vacancy or extra atom travel together, within about half the cell's width, so routes on which they part are left out. Of the host's atoms only Si was sent from site to site, so forms and routes with antisites weren't sought, though any that turned up count. They could raise or lower the barrier. Each migration barrier counts from the lowest state in its own cell, so where the boundary binds the mover it can have a higher one than the crystal and still carry more.", "known_errors": "In random cases without a gap, a second search, twice as hard and on another potential, changed the easiest direction's value by 0.03 eV on average (2% of the mean value), and by over 0.1 eV in 4 of 32, and the other direction's by 0.02 eV on average (1% of the mean value), and by over 0.1 eV in 3 of 32. In tests, mostly of metals' grain boundaries, a new search in a cell of about twice the area changed the easiest direction's value by 0.15 eV on average (8% of the mean value), and by over 0.1 eV in 7 of 12, and the other direction's by 0.13 eV on average (6% of the mean value), and by over 0.1 eV in 3 of 11. One ordered boundary or interface at 0 K isn't a real one, which is more disordered and has many routes. ", "lab_check": "Too few measurements could be compared to pass or fail our migration barriers in conducting compounds. The mean error of r²SCAN was 1.56 eV for 3 loosely measured activation energies of guests in films of TiN (205% of their size, with all of ours too high). Such measurements disagree widely, and a film may have open gaps between its grains.", "clean_boundary": {"method": "r²SCAN", "crystal": "fluorite", "sigma": 5, "disorientation_deg": 36.87, "energy_J_m2": 1.29, "excess_volume_A": 0.22, "roomiest_hole_radius_A": 2.49, "roomiest_hole_radius_in_the_bulk_A": 2.3, "repeat_in_coincidence_cells": 2, "found_by": "A search of 6,984 trials on interatomic potentials, ranked by the learned PET-MAD, varied the grains' slide, the boundary's number of atoms and its repeat, at the crystal's composition. r²SCAN relaxed the lowest candidates, and this is the lowest of those that ended soundly, or the simplest that ties with it. Another form lies within 3% of its energy."}, "doubts": ["At the boundary a lone Si vacancy's lowest form has antisites in r²SCAN. Those weren't sought systematically beside the guest, so the pair may be only metastable, and its values don't compare with that vacancy's.", "Some of these results are doubtful; see the notes after them."], "in_the_perfect_crystal": [{"defect": "Ru in place of Si, with one Si vacancy", "searched": {"PET-MAD": {"starts": 109, "forms": 32, "paths": 184}, "r²SCAN": {"forms": 15, "paths": 10, "further_tops_looked_at": 15}}, "forms": [{"form": "A", "Ru": {"neighbours_A": {"Co": [2.33, 2.33, 2.33, 2.36], "Si": [2.62, 2.62, 2.62, 2.73, 2.73, 2.74]}, "next_atom_beyond_those_A": 3.68, "Voronoi_volume_A3": 13.9, "from_the_nearest_Si_site_A": 0.13, "Bader_charge_e": -0.11}, "emptiest_Si_site_before_it_was_emptied": {"neighbours_A": {"Co": [2.3, 2.3, 2.3, 2.3], "Si": [2.66, 2.66, 2.66, 2.66, 2.66, 2.66]}, "next_atom_beyond_those_A": 3.76, "Voronoi_volume_A3": 13.5}, "nearest_atom_to_that_site_now_A": 2.12, "Ru_to_that_A": 4.48, "over_the_lowest_form_eV": {"r²SCAN": 0.0}}, {"form": "B", "Ru": {"neighbours_A": {"Co": [2.31, 2.31, 2.31, 2.31], "Si": [2.67, 2.67, 2.67, 2.67, 2.68, 2.68]}, "next_atom_beyond_those_A": 3.77, "Voronoi_volume_A3": 13.7, "from_the_nearest_Si_site_A": 0.02, "Bader_charge_e": -0.09}, "emptiest_Si_site_before_it_was_emptied": {"neighbours_A": {"Co": [2.3, 2.3, 2.3, 2.3], "Si": [2.66, 2.66, 2.66, 2.66, 2.66, 2.66]}, "next_atom_beyond_those_A": 3.76, "Voronoi_volume_A3": 13.5}, "nearest_atom_to_that_site_now_A": 2.16, "Ru_to_that_A": 4.62, "over_the_lowest_form_eV": {"r²SCAN": 0.04}}, {"form": "C", "Ru": {"neighbours_A": {"Co": [2.3, 2.31, 2.32, 2.34], "Si": [2.65, 2.65, 2.65, 2.68, 2.7, 2.7]}, "next_atom_beyond_those_A": 3.73, "Voronoi_volume_A3": 13.7, "from_the_nearest_Si_site_A": 0.05, "Bader_charge_e": -0.1}, "emptiest_Si_site_before_it_was_emptied": {"neighbours_A": {"Co": [2.3, 2.3, 2.3, 2.3], "Si": [2.66, 2.66, 2.66, 2.66, 2.66, 2.66]}, "next_atom_beyond_those_A": 3.76, "Voronoi_volume_A3": 13.5}, "nearest_atom_to_that_site_now_A": 2.14, "Ru_to_that_A": 3.71, "over_the_lowest_form_eV": {"r²SCAN": 0.04}}, {"form": "D", "Ru": {"neighbours_A": {"Si": [2.34, 2.34, 2.38, 2.38, 2.45, 2.45], "Co": [2.62]}, "next_atom_beyond_those_A": 3.56, "Voronoi_volume_A3": 14.8, "from_the_nearest_Si_site_A": 2.21, "Bader_charge_e": -1.2}, "antisites": ["Ru on Co, 2.3 Å from the empty site"], "atoms_between_sites": ["Co"], "element_of_the_empty_site": "Si", "emptiest_Si_site_before_it_was_emptied": {"neighbours_A": {"Co": [2.3, 2.3, 2.3, 2.3], "Si": [2.66, 2.66, 2.66, 2.66, 2.66, 2.66]}, "next_atom_beyond_those_A": 3.76, "Voronoi_volume_A3": 13.5}, "nearest_atom_to_that_site_now_A": 2.12, "Ru_to_that_A": 2.23, "host_atoms_well_off_their_sites": 1, "over_the_lowest_form_eV": {"r²SCAN": 0.09}}, {"form": "E", "Ru": {"neighbours_A": {"Si": [2.34, 2.35, 2.38, 2.41, 2.48, 2.49], "Co": [2.71]}, "next_atom_beyond_those_A": 3.44, "Voronoi_volume_A3": 15.6, "from_the_nearest_Si_site_A": 2.16, "Bader_charge_e": -1.11}, "antisites": ["Ru on Co, 2.3 Å from the empty site"], "atoms_between_sites": ["Co"], "element_of_the_empty_site": "Si", "emptiest_Si_site_before_it_was_emptied": {"neighbours_A": {"Co": [2.3, 2.3, 2.3, 2.3], "Si": [2.66, 2.66, 2.66, 2.66, 2.66, 2.66]}, "next_atom_beyond_those_A": 3.76, "Voronoi_volume_A3": 13.5}, "nearest_atom_to_that_site_now_A": 2.17, "Ru_to_that_A": 2.18, "host_atoms_well_off_their_sites": 1, "over_the_lowest_form_eV": {"r²SCAN": 0.19}}], "main_hops": [{"hop": 1, "between_forms": ["E", "C"], "atoms_that_move_A": [["Co", 2.64], ["Ru", 2.15]], "Ru_at_the_top": {"neighbours_A": {"Si": [2.39, 2.43, 2.44], "Co": [2.46, 2.5, 2.53]}, "next_atom_beyond_those_A": 2.91, "Voronoi_volume_A3": 15.1, "Bader_charge_e": -0.4, "moment_muB": 0.29}, "top_over_its_two_ends_eV": {"r²SCAN": [1.64, 1.79]}, "top_over_the_lowest_form_eV": {"r²SCAN": 1.83}}, {"hop": 2, "between_forms": ["B", "C"], "atoms_that_move_A": [["Si", 2.74]], "Si_at_the_top": {"neighbours_A": {"Co": [2.1, 2.1]}, "next_atom_beyond_those_A": 2.76, "Voronoi_volume_A3": 16.1, "Bader_charge_e": 0.89}, "top_over_its_two_ends_eV": {"r²SCAN": [1.92, 1.92]}, "top_over_the_lowest_form_eV": {"r²SCAN": 1.96}}], "lowest_route_in_any_direction": {"hops_in_a_repeat": 6, "repeat_A": 3.76, "highest_hop": 2, "migration_barrier_eV": {"r²SCAN": 1.96, "PBEsol": 1.76, "RPBE": 1.67}}}], "at_the_boundary": [{"defect": "Ru in place of Si, with one Si vacancy", "searched": {"PET-MAD": {"starts": 660, "forms": 567, "paths": 832}, "r²SCAN": {"forms": 93, "paths": 59, "further_tops_looked_at": 90}}, "forms": [{"form": "A", "Ru": {"height_A": 3.22, "neighbours_A": {"Si": [2.33, 2.33, 2.33, 2.34, 2.64, 2.67, 2.68, 2.7], "Co": [2.66, 2.67, 2.68, 2.69, 2.9]}, "next_atom_beyond_those_A": 4.24, "Voronoi_volume_A3": 12.0, "from_the_nearest_Si_site_A": 2.14, "Bader_charge_e": -1.03}, "emptiest_Si_site_before_it_was_emptied": {"height_A": 0.96, "neighbours_A": {"Co": [2.18], "Si": [2.39, 2.44, 2.46, 2.51, 2.67, 2.7]}, "next_atom_beyond_those_A": 3.3, "Voronoi_volume_A3": 15.0}, "nearest_atom_to_that_site_now_A": 2.06, "Ru_to_that_A": 2.35, "over_the_lowest_form_eV": {"r²SCAN": 0.0}}, {"form": "B", "Ru": {"height_A": 0.89, "neighbours_A": {"Si": [2.32, 2.37, 2.39, 2.49, 2.73, 2.9, 2.92], "Co": [2.67, 2.72, 2.72, 2.77, 3.03]}, "next_atom_beyond_those_A": 3.43, "Voronoi_volume_A3": 14.0, "from_the_nearest_Si_site_A": 1.35, "Bader_charge_e": -0.66}, "emptiest_Si_site_before_it_was_emptied": {"height_A": 0.96, "neighbours_A": {"Co": [2.18], "Si": [2.39, 2.44, 2.46, 2.51, 2.67, 2.7]}, "next_atom_beyond_those_A": 3.3, "Voronoi_volume_A3": 15.0}, "nearest_atom_to_that_site_now_A": 1.92, "Ru_to_that_A": 2.5, "over_the_lowest_form_eV": {"r²SCAN": 0.02}}, {"form": "C", "Ru": {"height_A": 1.05, "neighbours_A": {"Si": [2.37, 2.37, 2.37, 2.37, 2.58, 2.72], "Co": [2.38]}, "next_atom_beyond_those_A": 3.22, "Voronoi_volume_A3": 14.6, "from_the_nearest_Si_site_A": 0.15, "Bader_charge_e": -1.13}, "emptiest_Si_site_before_it_was_emptied": {"height_A": 0.02, "neighbours_A": {"Co": [2.24, 2.26, 2.27], "Si": [2.42, 2.46, 2.46, 2.66]}, "next_atom_beyond_those_A": 2.93, "Voronoi_volume_A3": 13.5}, "nearest_atom_to_that_site_now_A": 2.21, "Ru_to_that_A": 3.56, "over_the_lowest_form_eV": {"r²SCAN": 0.11}}, {"form": "D", "Ru": {"height_A": 1.08, "neighbours_A": {"Si": [2.37, 2.37, 2.38, 2.39, 2.52, 2.54], "Co": [2.57, 2.66, 2.7, 2.81, 2.91]}, "next_atom_beyond_those_A": 3.18, "Voronoi_volume_A3": 13.4, "from_the_nearest_Si_site_A": 1.35, "Bader_charge_e": -0.77}, "emptiest_Si_site_before_it_was_emptied": {"height_A": 2.03, "neighbours_A": {"Co": [2.27, 2.28, 2.38, 2.59], "Si": [2.42, 2.61, 2.63, 2.69, 2.75, 2.76]}, "next_atom_beyond_those_A": 3.55, "Voronoi_volume_A3": 13.8}, "nearest_atom_to_that_site_now_A": 2.07, "Ru_to_that_A": 4.31, "over_the_lowest_form_eV": {"r²SCAN": 1.22}}, {"form": "E", "Ru": {"height_A": 0.16, "neighbours_A": {"Si": [2.37, 2.45, 2.48, 2.67], "Co": [2.56, 2.59, 2.63, 2.65, 2.66]}, "next_atom_beyond_those_A": 3.2, "Voronoi_volume_A3": 14.8, "from_the_nearest_Si_site_A": 0.17, "Bader_charge_e": -0.41, "moment_muB": 0.2}, "emptiest_Si_site_before_it_was_emptied": {"height_A": 0.02, "neighbours_A": {"Co": [2.24, 2.26, 2.27], "Si": [2.42, 2.46, 2.46, 2.66]}, "next_atom_beyond_those_A": 2.93, "Voronoi_volume_A3": 13.5}, "nearest_atom_to_that_site_now_A": 2.24, "Ru_to_that_A": 2.53, "over_the_lowest_form_eV": {"r²SCAN": 1.25}}, {"form": "F", "Ru": {"height_A": 0.88, "neighbours_A": {"Si": [2.33, 2.36, 2.38, 2.39, 2.62, 2.75], "Co": [2.6, 2.74, 2.83, 2.92]}, "next_atom_beyond_those_A": 2.96, "Voronoi_volume_A3": 13.4, "from_the_nearest_Si_site_A": 1.57, "Bader_charge_e": -0.81, "moment_muB": 0.05}, "emptiest_Si_site_before_it_was_emptied": {"height_A": 2.06, "neighbours_A": {"Co": [2.27, 2.27, 2.29, 2.69], "Si": [2.42, 2.58, 2.6, 2.63, 2.71, 2.75]}, "next_atom_beyond_those_A": 3.53, "Voronoi_volume_A3": 13.5}, "nearest_atom_to_that_site_now_A": 2.06, "Ru_to_that_A": 3.74, "over_the_lowest_form_eV": {"r²SCAN": 1.28}}, {"form": "G", "Ru": {"height_A": 1.01, "neighbours_A": {"Si": [2.34, 2.36, 2.41, 2.51, 2.59], "Co": [2.49, 2.69, 2.7, 2.87]}, "next_atom_beyond_those_A": 2.94, "Voronoi_volume_A3": 14.4, "from_the_nearest_Si_site_A": 1.27, "Bader_charge_e": -0.71}, "emptiest_Si_site_before_it_was_emptied": {"height_A": 2.06, "neighbours_A": {"Co": [2.27, 2.27, 2.29, 2.69], "Si": [2.42, 2.58, 2.6, 2.63, 2.71, 2.75]}, "next_atom_beyond_those_A": 3.53, "Voronoi_volume_A3": 13.5}, "nearest_atom_to_that_site_now_A": 2.08, "Ru_to_that_A": 2.33, "over_the_lowest_form_eV": {"r²SCAN": 1.58}}, {"form": "H", "Ru": {"height_A": 0.09, "neighbours_A": {"Si": [2.28, 2.44, 2.51], "Co": [2.56]}, "next_atom_beyond_those_A": 2.93, "Voronoi_volume_A3": 16.8, "from_the_nearest_Si_site_A": 1.27, "Bader_charge_e": -0.43}, "emptiest_Si_site_before_it_was_emptied": {"height_A": 1.17, "neighbours_A": {"Co": [2.21, 2.3, 2.38], "Si": [2.41, 2.56, 2.59, 2.6, 2.67, 2.79]}, "next_atom_beyond_those_A": 3.48, "Voronoi_volume_A3": 13.8}, "nearest_atom_to_that_site_now_A": 1.38, "Ru_to_that_A": 1.38, "over_the_lowest_form_eV": {"r²SCAN": 1.91}}, {"form": "I", "Ru": {"height_A": 0.01, "neighbours_A": {"Si": [2.38, 2.45, 2.45, 2.47, 3.01], "Co": [2.57, 2.58, 2.61, 2.66, 2.72]}, "next_atom_beyond_those_A": 3.43, "Voronoi_volume_A3": 14.2, "from_the_nearest_Si_site_A": 0.29, "Bader_charge_e": -0.43}, "emptiest_Si_site_before_it_was_emptied": {"height_A": 2.92, "neighbours_A": {"Co": [2.25, 2.27, 2.31, 2.33]}, "next_atom_beyond_those_A": 2.59, "Voronoi_volume_A3": 13.4}, "nearest_atom_to_that_site_now_A": 2.14, "Ru_to_that_A": 3.09, "over_the_lowest_form_eV": {"r²SCAN": 2.01}}, {"form": "J", "Ru": {"height_A": 0.9, "neighbours_A": {"Si": [2.29, 2.36, 2.42, 2.66, 2.77, 2.89], "Co": [2.48, 2.49, 2.62]}, "next_atom_beyond_those_A": 3.16, "Voronoi_volume_A3": 13.9, "from_the_nearest_Si_site_A": 0.35, "Bader_charge_e": -0.71}, "emptiest_Si_site_before_it_was_emptied": {"height_A": 1.31, "neighbours_A": {"Co": [2.23, 2.23, 2.28, 2.3], "Si": [2.5, 2.53, 2.54, 2.62, 2.78]}, "next_atom_beyond_those_A": 3.38, "Voronoi_volume_A3": 12.8}, "nearest_atom_to_that_site_now_A": 2.07, "Ru_to_that_A": 3.27, "over_the_lowest_form_eV": {"r²SCAN": 2.03}}], "main_hops": [{"hop": 1, "between_forms": ["G", "F"], "atoms_that_move_A": [["Ru", 2.06]], "Ru_at_the_top": {"height_A": 0.0, "neighbours_A": {"Si": [2.3, 2.45, 2.62, 2.72, 2.8, 2.82], "Co": [2.55, 2.8, 2.84, 2.85]}, "next_atom_beyond_those_A": 3.04, "Voronoi_volume_A3": 14.8, "Bader_charge_e": -0.43, "moment_muB": 0.07}, "top_over_its_two_ends_eV": {"r²SCAN": [0.82, 1.13]}, "top_over_the_lowest_form_eV": {"r²SCAN": 2.4}}, {"hop": 2, "between_forms": ["G", "D"], "atoms_that_move_A": [["Si", 2.71]], "Si_at_the_top": {"height_A": 2.22, "neighbours_A": {"Co": [2.07, 2.08]}, "next_atom_beyond_those_A": 2.74, "Voronoi_volume_A3": 17.6, "Bader_charge_e": 1.01, "moment_muB": -0.0}, "top_over_its_two_ends_eV": {"r²SCAN": [0.96, 1.32]}, "top_over_the_lowest_form_eV": {"r²SCAN": 2.54}}, {"hop": 3, "between_forms": ["one that isn't listed", "J"], "atoms_that_move_A": [["Si", 2.15]], "Si_at_the_top": {"height_A": 0.13, "neighbours_A": {"Co": [2.15, 2.26, 2.57], "Ru": [2.35], "Si": [2.72]}, "next_atom_beyond_those_A": 2.77, "Voronoi_volume_A3": 14.3, "Bader_charge_e": 0.73}, "top_over_the_lowest_form_eV": {"r²SCAN": 2.76}}, {"hop": 4, "between_forms": ["one that isn't listed", "H"], "atoms_that_move_A": [["Si", 2.33], ["Si", 2.26], ["Ru", 0.92]], "Ru_at_the_top": {"height_A": 0.32, "neighbours_A": {"Si": [2.31, 2.32, 2.37, 2.54], "Co": [2.73, 2.82, 2.83]}, "next_atom_beyond_those_A": 2.95, "Voronoi_volume_A3": 15.4, "Bader_charge_e": -0.8}, "top_over_the_lowest_form_eV": {"r²SCAN": 2.76}}, {"hop": 5, "between_forms": ["H", "J"], "atoms_that_move_A": [["Si", 2.23], ["Ru", 1.24]], "Ru_at_the_top": {"height_A": 0.15, "neighbours_A": {"Si": [2.25, 2.32, 2.49, 2.51]}, "next_atom_beyond_those_A": 2.83, "Voronoi_volume_A3": 16.0, "Bader_charge_e": -0.67}, "top_over_its_two_ends_eV": {"r²SCAN": [0.89, 0.76]}, "top_over_the_lowest_form_eV": {"r²SCAN": 2.79}}, {"hop": 6, "between_forms": ["E", "I"], "atoms_that_move_A": [["Si", 2.97]], "Si_at_the_top": {"height_A": 1.05, "neighbours_A": {"Co": [2.25, 2.54, 2.67, 2.81], "Ru": [2.36], "Si": [2.39, 2.47, 2.48, 2.81]}, "next_atom_beyond_those_A": 3.04, "Voronoi_volume_A3": 13.9, "Bader_charge_e": 0.38, "moment_muB": -0.0}, "top_over_its_two_ends_eV": {"r²SCAN": [1.54, 0.79]}, "top_over_the_lowest_form_eV": {"r²SCAN": 2.8}}], "lowest_route_along_[001]": {"hops_in_a_repeat": 21, "repeat_A": {"[001]": 10.63, "[1-30]": 0.0}, "highest_hop": 2, "migration_barrier_eV": {"r²SCAN": 2.54, "PBEsol": 2.38, "RPBE": 2.18}}, "lowest_route_along_[1-30]": {"hops_in_a_repeat": 33, "repeat_A": {"[001]": 0.0, "[1-30]": 8.4}, "highest_hop": 6, "migration_barrier_eV": {"r²SCAN": 2.8, "PBEsol": 2.68, "RPBE": 2.41}}}], "result": {"in the perfect crystal": {"migration_barrier_eV": {"r²SCAN": 1.96, "PBEsol": 1.76, "RPBE": 1.67}}, "along [001]": {"migration_barrier_eV": {"r²SCAN": 2.54, "PBEsol": 2.38, "RPBE": 2.18}}, "along [1-30]": {"migration_barrier_eV": {"r²SCAN": 2.8, "PBEsol": 2.68, "RPBE": 2.41}}, "segregation_energy_eV_negative_if_bound": {"r²SCAN": -2.67, "PBEsol": -2.53, "RPBE": -2.24}, "easiest_top_over_the_lowest_state_in_the_perfect_crystal_eV": {"r²SCAN": -0.13, "PBEsol": -0.15, "RPBE": -0.07}, "easiest_direction_less_the_perfect_crystal_eV": {"r²SCAN": 0.59, "PBEsol": 0.62, "RPBE": 0.51}, "agreement": "The methods agree on the sign. In r²SCAN, PBEsol and RPBE the migration barrier is higher along the boundary. They span 0.11 eV, or 18% of the largest.", "with_the_segregation_energy_counted": {"about": "That difference plus the segregation energy is the change in the activation energy of the flux that this defect carries, while it's dilute and in equilibrium with the perfect crystal. A strongly bound one soon fills its sites, and then gains less. Another defect may carry more.", "easiest_direction_less_the_perfect_crystal_eV": {"r²SCAN": -2.09, "PBEsol": -1.91, "RPBE": -1.74}, "agreement": "The methods agree on the sign. In r²SCAN, PBEsol and RPBE that flux has a lower activation energy along the boundary. They span 0.35 eV, or 17% of the largest."}, "log10_rates": {"about": "The common logarithm of (kT/h) exp(−E/kT), per second, with that migration barrier as E. The prefactor is assumed, and entropies and correlation are left out, so it may be off by a few powers of ten. It's for a defect that is already there.", "at_100_C": {"easiest direction": {"r²SCAN": -21.4, "PBEsol": -19.3, "RPBE": -16.6, "spread": 4.8}, "perfect crystal": {"r²SCAN": -13.6, "PBEsol": -10.9, "RPBE": -9.7, "spread": 3.9}}, "at_400_C": {"easiest direction": {"r²SCAN": -5.9, "PBEsol": -4.7, "RPBE": -3.2, "spread": 2.7}, "perfect crystal": {"r²SCAN": -1.5, "PBEsol": -0.0, "RPBE": 0.6, "spread": 2.1}}}}, "structures": {"of": "Ru in place of Si, with one Si vacancy, at the boundary, relaxed in r²SCAN", "cell_A": [[10.6311, 0.0, 0.0], [0.0, 8.4046, 0.0], [0.0, 0.0, 24.8159]], "boundary_at_z_A": 12.41, "symbols": "Co Co Co Co Co Co Co Co Co Co Si Si Si Si Si Si Si Si Si Si Si Si Si Si Si Si Si Si Si Si Co Co Co Co Co Co Co Co Co Co Co Co Co Co Co Co Co Co Co Co Co Co Co Co Co Co Co Co Co Co Co Co Co Co Co Co Co Co Co Co Co Co Co Co Co Co Co Co Si Si Si Si Si Si Si Si Si Si Si Si Si Si Si Si Si Si Si Si Si Si Si Si Si Si Si Si Si Si Si Si Si Si Si Si Si Si Si Si Si Si Si Si Si Si Si Si Si Si Si Si Si Si Si Si Si Si Si Si Si Si Si Si Si Si Si Si Si Si Si Si Si Si Si Si Si Si Si Si Si Si Si Si Si Si Si Si Si Si Si Si Si Si Ru", "lowest_form_A": [[2.72, 0.79, 0.03], [8.02, 0.85, 0.06], [5.47, 6.51, 1.22], [7.83, 4.4, 1.83], [2.63, 4.32, 1.97], [8.08, 4.06, 22.85], [5.45, 6.57, 23.54], [0.08, 6.29, 23.7], [10.61, 3.74, 24.37], [4.04, 4.79, 24.64], [3.66, 7.07, 0.01], [0.06, 6.96, 0.96], [9.3, 2.71, 1.14], [1.3, 2.67, 1.15], [3.94, 2.69, 1.15], [6.72, 2.5, 1.17], [1.42, 0.26, 1.95], [9.24, 0.24, 1.96], [4.04, 0.05, 1.97], [6.64, 0.03, 1.98], [1.36, 8.12, 22.98], [9.35, 8.11, 22.99], [9.25, 2.19, 23.51], [1.4, 2.17, 23.52], [6.73, 2.35, 23.58], [3.94, 2.54, 23.59], [6.38, 4.64, 24.62], [8.87, 5.31, 24.75], [1.8, 5.15, 24.79], [7.25, 7.15, 24.79], [5.31, 1.78, 2.73], [10.6, 1.85, 2.8], [2.66, 7.72, 3.63], [7.99, 7.72, 3.68], [10.6, 5.18, 4.45], [5.3, 5.14, 4.59], [7.94, 2.66, 5.33], [2.66, 2.63, 5.37], [10.62, 0.14, 6.14], [5.28, 0.15, 6.24], [2.67, 5.98, 7.0], [7.96, 6.03, 7.03], [-0.0, 3.54, 7.87], [5.29, 3.43, 8.0], [2.44, 0.85, 8.85], [8.0, 0.98, 8.81], [0.11, 7.23, 9.52], [5.29, 6.79, 9.61], [8.2, 4.48, 10.35], [2.52, 4.33, 10.43], [5.27, 1.87, 11.06], [10.62, 2.1, 11.42], [-0.05, 4.7, 11.97], [6.59, 3.66, 12.18], [7.94, 7.69, 12.38], [2.67, 7.51, 12.43], [5.21, 1.82, 13.57], [2.82, 3.99, 14.2], [7.97, 4.13, 14.33], [5.32, 6.64, 15.12], [0.04, 6.59, 15.18], [7.98, 0.7, 16.01], [2.64, 0.69, 16.06], [0.03, 3.21, 16.83], [5.34, 3.26, 16.94], [2.72, 5.72, 17.72], [7.95, 5.75, 17.74], [0.02, 8.32, 18.39], [5.33, 8.27, 18.59], [7.97, 2.41, 19.44], [2.68, 2.39, 19.45], [10.62, 4.91, 20.18], [5.32, 4.92, 20.34], [8.06, 7.49, 21.13], [2.65, 7.46, 21.14], [10.63, 1.37, 21.93], [5.32, 1.62, 22.04], [2.45, 4.05, 22.78], [9.26, 6.0, 2.78], [1.36, 5.99, 2.81], [3.98, 5.96, 2.88], [6.67, 6.0, 3.01], [9.23, 3.53, 3.62], [6.61, 3.48, 3.66], [1.35, 3.5, 3.67], [3.98, 3.46, 3.68], [1.32, 0.99, 4.48], [4.0, 0.98, 4.51], [6.61, 0.97, 4.53], [9.29, 1.01, 4.5], [1.32, 6.85, 5.3], [3.98, 6.86, 5.35], [9.29, 6.86, 5.34], [6.62, 6.88, 5.38], [1.31, 4.33, 6.15], [9.28, 4.34, 6.16], [3.99, 4.27, 6.24], [6.62, 4.31, 6.26], [9.28, 1.84, 7.03], [1.29, 1.82, 7.03], [3.9, 1.77, 7.12], [6.66, 1.81, 7.08], [1.35, 7.66, 7.7], [9.26, 7.74, 7.81], [3.96, 7.68, 7.94], [6.62, 7.7, 7.92], [9.39, 5.32, 8.65], [1.31, 5.24, 8.68], [6.68, 5.16, 8.7], [3.93, 5.13, 8.71], [9.33, 2.68, 9.56], [3.8, 2.6, 9.55], [1.25, 2.66, 9.58], [6.76, 2.81, 9.69], [3.92, 0.13, 10.54], [6.59, 0.08, 10.38], [9.31, 0.35, 10.66], [1.35, 0.34, 10.89], [1.37, 6.21, 11.07], [9.3, 6.31, 11.04], [3.91, 6.0, 11.16], [6.7, 5.94, 11.15], [4.16, 3.66, 12.17], [1.66, 3.29, 12.4], [8.82, 3.3, 12.32], [7.03, 1.39, 12.37], [1.34, 5.69, 13.52], [9.32, 5.78, 13.52], [6.68, 5.76, 13.52], [3.95, 5.86, 13.56], [9.12, 8.14, 14.23], [1.53, 8.13, 14.22], [6.56, 8.37, 14.34], [4.0, 8.4, 14.27], [1.52, 2.53, 15.2], [9.14, 2.55, 15.21], [6.61, 2.46, 15.22], [4.01, 2.38, 15.35], [1.4, 4.9, 16.02], [4.03, 4.92, 16.03], [9.3, 4.93, 16.04], [6.64, 4.95, 16.05], [9.23, 7.36, 16.87], [6.63, 7.44, 16.88], [4.03, 7.45, 16.87], [1.43, 7.34, 16.88], [9.23, 1.62, 17.76], [6.66, 1.56, 17.73], [1.42, 1.61, 17.78], [4.0, 1.54, 17.76], [9.3, 4.07, 18.52], [1.35, 4.07, 18.55], [6.64, 4.09, 18.62], [4.02, 4.07, 18.63], [1.35, 6.61, 19.38], [9.32, 6.62, 19.38], [6.66, 6.6, 19.46], [4.0, 6.59, 19.46], [9.33, 0.71, 20.17], [1.34, 0.68, 20.2], [6.64, 0.73, 20.28], [4.02, 0.72, 20.29], [1.28, 3.18, 21.06], [9.34, 3.19, 21.08], [3.94, 3.26, 21.13], [6.69, 3.26, 21.13], [1.32, 5.75, 21.84], [6.76, 5.74, 21.9], [9.34, 5.73, 21.91], [3.94, 5.68, 22.05], [6.67, 8.31, 22.74], [4.02, 8.31, 22.77], [0.01, 0.81, 15.63]], "top_of_the_easiest_route_A": [[2.72, 0.79, 0.03], [8.02, 0.85, 0.06], [5.47, 6.51, 1.22], [7.83, 4.4, 1.83], [2.63, 4.32, 1.97], [8.08, 4.06, 22.85], [5.45, 6.57, 23.54], [0.08, 6.29, 23.7], [10.61, 3.74, 24.37], [4.04, 4.79, 24.64], [3.66, 7.07, 0.01], [0.06, 6.96, 0.96], [9.3, 2.71, 1.14], [1.3, 2.67, 1.15], [3.94, 2.69, 1.15], [6.72, 2.5, 1.17], [1.42, 0.26, 1.95], [9.24, 0.24, 1.96], [4.04, 0.05, 1.97], [6.64, 0.03, 1.98], [1.36, 8.12, 22.98], [9.35, 8.11, 22.99], [9.25, 2.19, 23.51], [1.4, 2.17, 23.52], [6.73, 2.35, 23.58], [3.94, 2.54, 23.59], [6.38, 4.64, 24.62], [8.87, 5.31, 24.75], [1.8, 5.15, 24.79], [7.25, 7.15, 24.79], [5.32, 1.78, 2.72], [10.61, 1.85, 2.81], [2.65, 7.72, 3.64], [8.0, 7.72, 3.67], [10.6, 5.18, 4.43], [5.3, 5.15, 4.57], [7.94, 2.65, 5.33], [2.67, 2.63, 5.35], [10.61, 0.12, 6.24], [5.3, 0.13, 6.2], [2.61, 6.01, 7.02], [8.02, 6.03, 7.0], [-0.01, 3.47, 7.8], [5.34, 3.55, 7.91], [2.6, 0.98, 8.76], [7.9, 0.98, 8.8], [-0.01, 6.9, 9.65], [5.32, 6.64, 9.54], [8.22, 4.41, 10.38], [2.54, 4.32, 10.43], [5.33, 2.08, 11.05], [10.63, 2.13, 11.33], [-0.02, 4.82, 11.76], [6.65, 3.62, 12.3], [7.92, 7.61, 12.57], [2.64, 7.52, 12.54], [5.13, 1.79, 13.48], [2.74, 4.04, 14.26], [8.04, 4.1, 14.37], [5.31, 6.64, 15.14], [0.02, 6.6, 15.2], [7.92, 0.74, 16.02], [2.65, 0.72, 16.06], [0.03, 3.23, 16.86], [5.34, 3.28, 16.9], [2.68, 5.76, 17.73], [7.96, 5.79, 17.74], [0.0, 8.28, 18.56], [5.32, 8.28, 18.6], [7.97, 2.4, 19.42], [2.67, 2.38, 19.42], [10.62, 4.89, 20.21], [5.32, 4.91, 20.32], [8.03, 7.48, 21.15], [2.67, 7.45, 21.16], [10.63, 1.37, 21.95], [5.32, 1.63, 22.03], [2.46, 4.04, 22.77], [9.26, 6.0, 2.78], [1.36, 5.99, 2.82], [3.98, 5.97, 2.88], [6.68, 6.0, 3.0], [9.23, 3.52, 3.62], [6.61, 3.48, 3.66], [1.35, 3.5, 3.66], [3.98, 3.47, 3.67], [1.3, 0.97, 4.52], [4.0, 0.97, 4.49], [6.62, 0.96, 4.5], [9.32, 0.99, 4.53], [1.31, 6.86, 5.33], [3.96, 6.85, 5.36], [9.32, 6.87, 5.33], [6.64, 6.87, 5.37], [1.31, 4.34, 6.13], [9.3, 4.33, 6.13], [3.96, 4.32, 6.2], [6.66, 4.34, 6.2], [9.24, 1.79, 7.04], [1.34, 1.79, 7.03], [3.98, 1.8, 7.06], [6.62, 1.82, 7.05], [1.32, 7.71, 7.91], [9.27, 7.73, 7.94], [3.96, 7.67, 7.9], [6.64, 7.67, 7.88], [9.37, 5.21, 8.63], [1.28, 5.18, 8.68], [6.79, 5.16, 8.68], [3.86, 5.14, 8.69], [9.32, 2.64, 9.51], [3.92, 2.7, 9.43], [1.27, 2.69, 9.5], [6.78, 2.84, 9.59], [5.45, 0.2, 10.19], [9.26, 0.31, 10.62], [1.27, 0.2, 10.56], [1.53, 6.24, 11.11], [9.08, 6.34, 11.15], [3.94, 6.05, 11.17], [6.66, 5.84, 11.19], [4.21, 3.76, 12.3], [1.56, 3.37, 12.5], [8.91, 3.33, 12.38], [6.98, 1.23, 12.22], [10.6, 1.43, 13.39], [1.3, 5.77, 13.52], [9.35, 5.77, 13.54], [6.71, 5.75, 13.58], [3.9, 5.91, 13.6], [9.18, 8.19, 14.39], [1.43, 8.21, 14.37], [6.54, 8.39, 14.34], [3.96, 8.41, 14.28], [1.37, 2.43, 15.2], [9.27, 2.43, 15.24], [6.59, 2.47, 15.12], [3.98, 2.42, 15.32], [1.38, 4.91, 16.03], [4.01, 4.94, 16.05], [9.3, 4.93, 16.07], [6.66, 4.95, 16.05], [9.29, 7.46, 16.88], [6.62, 7.46, 16.88], [4.0, 7.46, 16.88], [1.34, 7.43, 16.9], [9.29, 1.56, 17.71], [6.64, 1.58, 17.73], [1.33, 1.56, 17.74], [4.0, 1.56, 17.74], [9.29, 4.07, 18.53], [1.35, 4.07, 18.55], [6.65, 4.1, 18.59], [4.0, 4.08, 18.6], [1.34, 6.6, 19.42], [9.31, 6.6, 19.42], [6.66, 6.61, 19.46], [3.99, 6.6, 19.45], [9.3, 0.72, 20.21], [1.35, 0.68, 20.23], [6.64, 0.73, 20.28], [4.01, 0.73, 20.29], [1.28, 3.17, 21.06], [9.33, 3.18, 21.08], [3.93, 3.25, 21.1], [6.69, 3.26, 21.11], [1.32, 5.75, 21.84], [6.73, 5.72, 21.89], [9.33, 5.73, 21.91], [3.96, 5.67, 22.05], [6.66, 8.32, 22.75], [4.03, 8.32, 22.78], [2.84, 1.76, 11.35]]}, "notes_on_the_results": {"doubts": ["For Ru in place of Si, with one Si vacancy, at the boundary: in this narrow cell it can travel through its periodic image, by a closed row of displaced atoms or by leaving a part of itself behind, which is no lone defect's route. Such forms, and the hops whose proposed paths do so, were set aside. ", "For Ru in place of Si, with one Si vacancy, at the boundary: its route along [001] passes a form with an atom on another element's site, and such routes weren't sought systematically.", "For Ru in place of Si, with one Si vacancy, at the boundary: its route along [1-30] passes a form with an atom on another element's site, and such routes weren't sought systematically.", "For Ru in place of Si, with one Si vacancy, in the perfect crystal: its route in any direction passes a form with an atom on another element's site, and such routes weren't sought systematically."]}, "run_times": ["search for forms and paths on the learned potential PET-MAD, 3 runs (173 atoms): 54 to 8,870 s each on 16 vCPUs (AMD EPYC, Intel Xeon).", "r²SCAN relaxations of forms, paths and saddles in the DFT code, 44 runs (173 atoms): 10 to 248 s each on one H100.", "force constants on the learned potential PET-MAD, from which DFT's optimiser starts, 29 runs (173 atoms): 55 to 587 s each on 8 vCPUs (AMD EPYC, AMD EPYC 9755, Intel Xeon).", "search for forms and paths on the learned potential PET-MAD, 39 runs (95 to 173 atoms): 2 to 2,543 s each on 8 vCPUs (AMD EPYC, Intel Xeon).", "r²SCAN single point, with a search for lower electronic states, in the DFT code, 17 runs (95 to 173 atoms): 45 to 86 s each on one H100.", "PBEsol stresses of the perfect crystal, for its lattice, in the DFT code (3 atoms): 6 s on 16 vCPUs (AMD EPYC).", "PBEsol single point, with a search for lower electronic states, in the DFT code, 5 runs (173 atoms): 21 to 36 s each on one H100.", "RPBE stresses of the perfect crystal, for its lattice, in the DFT code (3 atoms): 6 s on 16 vCPUs (AMD EPYC).", "RPBE single point, with a search for lower electronic states, in the DFT code, 5 runs (173 atoms): 23 to 30 s each on one H100.", "r²SCAN single point, with a search for lower electronic states, in the DFT code (174 atoms): 42 s on one H200.", "PBEsol single point, with a search for lower electronic states, in the DFT code (174 atoms): 25 s on one H200.", "RPBE single point, with a search for lower electronic states, in the DFT code (174 atoms): 19 s on one H200.", "r²SCAN relaxations of forms, paths and saddles in the DFT code, 24 runs (95 atoms): 88 to 1,110 s each on 8 vCPUs (AMD EPYC 9755).", "r²SCAN single point, with a search for lower electronic states, in the DFT code, 7 runs (95 to 96 atoms): 340 to 868 s each on 8 vCPUs (AMD EPYC, AMD EPYC 9755).", "r²SCAN single point, with a search for lower electronic states, in the DFT code, in which at least one calculation stopped for want of memory (95 atoms): 742 s on 8 vCPUs (AMD EPYC 9755).", "PBEsol single point, with a search for lower electronic states, in the DFT code, 4 runs (95 to 96 atoms): 149 to 290 s each on 8 vCPUs (AMD EPYC, AMD EPYC 9755).", "RPBE single point, with a search for lower electronic states, in the DFT code, 4 runs (95 to 96 atoms): 137 to 282 s each on 8 vCPUs (AMD EPYC, AMD EPYC 9755)."]}